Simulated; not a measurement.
{"formula": "V2RuGa", "space_group": "Immm", "property": "magnetic ground state among collinear orders", "method": {"name": "r²SCAN", "program": "dft", "known_error": "On metals of V to Ni other than oxides and halides in our tests, it told rightly whether a magnet has a net moment or is an antiferromagnet in 82 of 96, made strong magnets' net moments 14% too large on average, and gave moments to 13 of 22 that have no magnetic order. Its competing phases and elements may have used any of our builds. Put on one zero, their energies agreed within 0.13 meV per atom in nine of ten, but about one magnetic run in fifty ended in another state."}, "notes": ["The moments are spins alone, and a site's is that within a sphere whose radius is about 0.4 of its atom's shortest bond.", "Plain r²SCAN's moments in the antiferromagnetic metals that we tested were about right where the measured ones are large, but 1 to 2 μB too high where those are about 2 μB or less. Plain r²SCAN also gives moments, small or large, to many metals that have no magnetic order."], "caution": "Some of these results are doubtful; see the notes after them.", "structure": {"cell": {"a": 3.064, "b": 4.115, "c": 8.557}, "sites": [["V", "4i", 0, 0, 0.239], ["Ru", "2b", 0, 0.5, 0.5], ["Ga", "2d", 0.5, 0, 0.5]], "relaxed_in": "r²SCAN", "starting_structure": "a calculated one from the Alexandria database"}, "values": {"magnetic_order": "antiferromagnetic", "kind_of_order_is_decided_in_this_method": true, "net_moment_μB_per_formula_unit": 0.0, "site_moments_μB": {"V": [0.78, -0.78], "Ru": [0.31, -0.31]}, "list_of_orders": [{"order": "the ground state's order (spins opposed in all of the V–V pairs at 2.56 Å and all of the Ru–V pairs at 2.56 Å)", "energy_meV_per_magnetic_atom": -4.8}, {"order": "spins opposed in all of the V–V pairs at 2.56 Å (0.5 μB on V and no moment on Ru)", "energy_meV_per_magnetic_atom": -1.1}, {"order": "no moments", "energy_meV_per_magnetic_atom": 0}]}, "ground_state": {"method": "r²SCAN", "program": "dft", "energy_above_hull_meV_per_atom": 86}, "notes_on_the_results": {"notes": ["By their coarse meshes of k-points, the list's energies can be several meV off.", "Spins are opposed in all of the V–V pairs at 2.57 Å and in none at 3.06 Å. The spins form alternating (010) layers, 2.1 Å apart. DFT often gives a metal weak moments that the real one lacks, so this one's may not be real.", "This is the lowest state found from 12 collinear starts. The list's distances and energies, per V, are from rougher runs with fewer k-points, on the structure relaxed from parallel spins. With the two compared states relaxed and with the full k-points, this state lies 5.6 meV per V below the state without moments."]}}